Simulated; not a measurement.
{"formula": "C12H12O6P2Pb", "space_group": "C2/c", "property": "effective masses", "method": {"name": "r²SCAN+rVV10 without spin–orbit coupling or phonons, as the bare bands' conductivity masses, averaged over each edge's carriers at 300 K", "program": "The DFT code and BoltzTraP2 26.3.1"}, "notes": ["The layers lie in the bc plane.", "A carrier's mass is the harmonic mean over directions.", "The distance to the next band is the least at one k-point, among the states within 0.1 eV of the edge.", "Spin–orbit coupling on its heavy atoms can change the masses markedly.", "Coordinates of k are in the reciprocal axes of the conventional cell.", "The remaining notes are on the crystal's structure and ground state.", "The gap in r²SCAN+rVV10 is typically 20 to 30% too narrow, by our tests."], "caution": "Some of these results are doubtful; see the notes after them.", "structure": {"cell": {"a": 31.244, "b": 5.463, "c": 8.229, "beta": 101.05}, "sites": [["Pb", "4e", 0, 0.079, 0.25], ["H", "8f", 0.0579, 0.3406, 0.5635], ["H", "8f", 0.1121, 0.0323, 0.6496], ["H", "8f", 0.1441, 0.393, 0.3927], ["H", "8f", 0.1899, 0.0875, 0.7738], ["H", "8f", 0.2218, 0.4499, 0.5145], ["H", "8f", 0.2452, 0.2027, 0.2057], ["C", "8f", 0.123, 0.2887, 0.0117], ["C", "8f", 0.1363, 0.0932, 0.1189], ["C", "8f", 0.1541, 0.4534, 0.9747], ["C", "8f", 0.1802, 0.063, 0.1888], ["C", "8f", 0.1979, 0.4219, 0.0441], ["C", "8f", 0.211, 0.2268, 0.1513], ["P", "8f", 0.0664, 0.3303, 0.9231], ["O", "8f", 0.0391, 0.1713, 0.0136], ["O", "8f", 0.0568, 0.2737, 0.7395], ["O", "8f", 0.0575, 0.3869, 0.4432]], "relaxed_in": "r²SCAN+rVV10", "starting_structure": "a measured one from the Crystallography Open Database"}, "values": {"electron_mass_mₑ": 8.7, "electron_masses_by_direction_mₑ": {"along b": 4.1, "at 2° from the normal to the ab plane": 13, "at 2° from a": 38}, "electron_mass_within_layers_mₑ": 6.3, "electron_density_of_states_mass_mₑ": 9.4, "effective_density_of_conduction_states_at_300_K_per_cm3": 7.3e+20, "conduction_bottom_at": "near k = (0.21, 0.37, −0.04)", "distance_to_the_next_conduction_band_eV": 0.0, "hole_mass_mₑ": 7.6, "hole_masses_by_direction_mₑ": {"at 2° from c": 5.1, "along b": 6.6, "at 2° from the normal to the bc plane": 20}, "hole_mass_within_layers_mₑ": 5.8, "hole_density_of_states_mass_mₑ": 13, "effective_density_of_valence_states_at_300_K_per_cm3": 1.1e+21, "valence_top_at": "near k = (0.06, 0.02, 0.44)", "distance_to_the_next_valence_band_eV": 0.0}, "ground_state": {"method": "r²SCAN+rVV10", "program": "dft", "energy_above_hull_meV_per_atom": 120, "magnetic_order": "none"}, "notes_on_the_results": {"notes": ["HSE06 puts the valence top at zone-boundary point k = (0.5, 0.5, 0), so the holes' masses may differ from these."], "on_the_method": {"known_error": "We have no test on bands as narrow as its electrons' and holes', whose masses depend strongly on the functional, and whose real carriers often hop as small polarons."}}, "run_times": {"this_property": ["r²SCAN+rVV10 single point with band energies, 6 runs (66 atoms, 15 k-points): from 9 s (bands at 2 k-points) to 75 s (bands at 320 k-points) on 16 vCPUs (AMD EPYC), summing to 4.4 min.", "BoltzTraP2, band interpolation and Boltzmann transport (66 atoms, 18 bands, 440 irreducible k-points): 5 s on 4 vCPUs (AMD EPYC).", "Together these used 71 vCPU-minutes."]}}